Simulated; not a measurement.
{"fragment": "SiHI2", "formula": "SiHI2", "covered_by": "Si*, 18 in the cell, or 16.1 a nm²", "face": "CoSi₂(111)", "about": "Part of a network of reactions for the thermal atomic layer deposition of CoSi2 on itself. The slab was cut from the crystal at rev-vdW-DF2's lattice (a = 5.349 Å), and is 10.7 Å thick, with its lowest 50% of atoms held and Si outermost. In rev-vdW-DF2 it had the lowest surface energy of 18 endings of 9 low-index faces that aren't polar, each in its smallest cell, at chemical potentials midway between those of the film's equilibria with its two neighbouring solids. In rev-vdW-DF2's tests of this slab with Cl, CO and an adatom, a finer k-mesh than the energies' moved an energy of adsorption by up to 0.02 eV (1.6%), a wider cell (where the site was the same) by 0.01 eV (1.2%), and more held layers by 0.09 eV (7.5%), where the percentages are of those energies' mean size.", "method": "Plane-wave PAW DFT in our DFT code. rev-vdW-DF2 made the structures and vibrations, from starts that learned potentials proposed, and r²SCAN+rVV10, optB88-vdW and RPBE are single points on those structures. optB88-vdW is close kin to rev-vdW-DF2, so their agreement shows little. RPBE has no dispersion, so it binds large fragments too weakly, to the slab and to each other. A star marks what is adsorbed. Energies are electronic, with no zero-point energy unless they say so. PET-MAD ran with D3 dispersion. The slab is Co36Si72, with its lowest 54 atoms held, in a cell of 1.12 nm² by 30 Å, with a dipole correction. Its k-mesh is 2×2 shifted for structures and 3×3 shifted for energies, which are extrapolated from a Gaussian smearing of 0.2 eV. Each energy had a search for lower electronic states. rev-vdW-DF2's also tested for a magnet, and the other methods have spin only where it found one. In a bond or a structure the slab's atoms are marked (s) and the layer's (l), and z is from the slab's highest atom under the layer alone. Atoms count as bonded within 1.22 times the sum of their covalent radii plus 0.1 Å, and hollows of different stacking aren't told apart. Wavenumbers are with the slab held still, so by the reduced mass the stretch of a bond to one of its atoms is too low, by up to about half where that atom is much the lighter. The layer is held still too, so the stretch of a heavy atom's bond to one of its light atoms can be several times too low. The layer serves as the surface. Its atoms stay near their places in the lowest arrangement found in which all touch the slab, and none of the slab's moves by over about 1.8 Å. Each energy is taken against that layer alone. Whatever the equation names is added to the whole layer. Whether such a layer would form, or last at a process's temperature, isn't tested here.", "the_layer_alone_in_rev-vdW-DF2": {"copies_by_their_bonds": {"Si to 1 Si": 9, "Si to 1 Co and 3 Si": 9}, "contacts_of_bonding_length_between_copies": {"Si–Si": 27}}, "known_errors": ["Against 9 binding energies of H, O and small molecules on Ru, Rh and Ir, derived from measurements, the mean absolute error was 0.33 eV (29% of the mean size) in rev-vdW-DF2, 0.49 (43%) in r²SCAN+rVV10, 0.33 (29%) in optB88-vdW and 0.29 (25%) in RPBE. In rev-vdW-DF2, all of them were too strong. RPBE's error is mostly that of NH₃ and two alkanes, which it binds too weakly or not at all. In rev-vdW-DF2, 7 differences between them of over 0.2 eV (0.61 on average) were 25% off, and 100% had the right sign. So rev-vdW-DF2 missed our pass mark (0.2 eV and 25%, with differences under 50% off and 85% right in sign). Trends between faces are barely tested. No measured case had a halogen, a precursor or a large ligand, or was on Mo or a compound.", "That check is of clean faces. Among spectators only two values were checked, water's binding among O on Ru and CO's barrier to burning among O on Rh (with 0.44 of a layer, against the measured 0.5), and the mean absolute error was 0.18 eV (20% of the mean size) in rev-vdW-DF2, 0.33 (37%) in r²SCAN+rVV10, 0.18 (21%) in optB88-vdW and 0.27 (30%) in RPBE. These are too few for a pass.", "A lower arrangement may exist. A fragment that is no step's reactant has seldom had such a start.", "Of 161 random states and tops on covered faces, a search twice as long from another seed found one lower by over 0.1 eV for 29 (18%), by 1.12 eV at most, and only a higher one for 25. It found one for 1 of the 2 that had none.", "In 14 random cases with no spin in the narrower cells, VASP's r²SCAN+rVV10 gave the saddles' heights over their two ends within 0.008 eV of this program's on average (1.0% of their mean size), and 0.04 eV at worst."], "search": "The learned potential PET-MAD relaxed 112 starts, and then 64 changes to the lowest. Another learned potential relaxed the lowest again, with more starts. DFT relaxed 4 of the proposed structures.", "reaction": "2 HI(g) + SiH4(g) → SiHI2* + 2.5 H2(g)", "its_energy_eV": {"covered": {"rev-vdW-DF2": -2.33, "r²SCAN+rVV10": -2.48, "optB88-vdW": -2.43, "RPBE": -1.44, "range": "1.04 eV, 48% of their mean size (0.15 eV without RPBE)", "signs": "agree"}, "clean": {"rev-vdW-DF2": -2.69, "r²SCAN+rVV10": -2.85, "optB88-vdW": -2.69, "RPBE": -1.65}}, "rise_from_the_clean_face_eV": {"rev-vdW-DF2": 0.36, "r²SCAN+rVV10": 0.38, "optB88-vdW": 0.26, "RPBE": 0.22, "range": "0.16 eV, 52% of their mean size (0.12 eV without RPBE)", "signs": "agree"}, "in_rev-vdW-DF2": {"bonded": "Si to 1 Si", "bonded_on_the_clean_face": "Si to 1 Co and 2 Si", "bonds_to_the_slab_Å": {"Si2–Si(l)": [2.36]}, "own_bonds_Å": {"I1–Si2": 2.47, "Si2–H3": 1.49, "Si2–I4": 2.47}, "bader_charge_e": -0.06, "bader_charges_e": {"I1": -0.47, "Si2": 1.49, "H3": -0.61, "I4": -0.47}, "work_function_eV": {"the_layer_alone": 5.13, "with_it": 4.99}, "wavenumbers_cm-1": "8 16 25 51 51 92 238 349 360 644 663 2134", "structure_Å": "I1 0.00 0.00 5.91; Si2 -1.88 -1.23 4.90; H3 -3.13 -0.50 5.26; I4 -2.03 -3.48 5.92; Si(l) -1.65 -1.37 2.55"}, "doubts": ["Some of these results are doubtful; see the notes after them."], "notes_on_the_results": {"doubts": ["In rev-vdW-DF2 2 of 6 starts of SiHI2* on the clean face didn't stay as they were. The lowest of those became SiHI* + I*, 0.36 eV below the given state, which may be short-lived."]}, "run_times": ["a search for a fragment's layers with the learned potential PET-MAD (134 atoms): 4,875 s on 16 vCPUs (AMD EPYC).", "anneals by molecular dynamics, and relaxations with a learned potential, and not DFT (126 atoms): 145 s on one shared H100.", "relaxations with a learned potential, and not DFT, 2 runs (126 to 130 atoms): 2 to 19 s each on one shared H100.", "rev-vdW-DF2 relaxation of a slab in our DFT code, 7 runs (126 to 130 atoms): 55 to 308 s each on 16 vCPUs (AMD EPYC, Intel Xeon).", "rev-vdW-DF2 single point on a slab in our DFT code, with a search for lower electronic states, 4 runs (126 to 130 atoms): 33 to 1,144 s each on 16 vCPUs (AMD EPYC, Intel Xeon).", "a search for a fragment's poses with the learned potential PET-MAD (130 atoms): 649 s on 16 vCPUs (Intel Xeon).", "r²SCAN+rVV10 single point on a slab in our DFT code, with a search for lower electronic states, 2 runs (126 to 130 atoms): 220 to 297 s each on 16 vCPUs (AMD EPYC, Intel Xeon).", "optB88-vdW single point on a slab in our DFT code, with a search for lower electronic states, 2 runs (126 to 130 atoms): 64 to 66 s each on 16 vCPUs (AMD EPYC).", "RPBE single point on a slab in our DFT code, with a search for lower electronic states, 2 runs (126 to 130 atoms): 60 to 169 s each on 16 vCPUs (AMD EPYC, Intel Xeon).", "rev-vdW-DF2 force constants of an adsorbate by finite differences in our DFT code (130 atoms): 927 s on 16 vCPUs (Intel Xeon)."]}